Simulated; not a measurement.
{"formula": "CaMg2Sb2", "space_group": "P-3m1", "property": "lattice thermal conductivity", "of": {"temperature_K": 300}, "method": {"name": "the phonons' Boltzmann equation with three-phonon, four-phonon and isotope scattering, and wave-like tunnelling between branches, on forces from r²SCAN+rVV10", "program": "The DFT code, phono3py 4.13 and FourPhonon 1.3, with our own scripts for the force constants", "known_error": "In our test of r²SCAN near 300 K on 44 crystals that are bonded in three dimensions, it lay typically 13% above single crystals' measured values and 50% above polycrystals', and one in ten was off by a factor of 2."}, "notes": ["The conductivity is a mean over directions, for the perfect lattice as it is at 0 K, whether or not that survives to this temperature.", "The force constants were fitted to the forces in 114 randomly displaced supercells, with Born charges found by perturbation theory with r²SCAN.", "The strongest bonds set the cubic forces' share, which says little of a loosely held atom.", "The carriers' medians are weighted by the heat that each mode carries, and that of the free path needn't be the product of the other two. These medians follow whichever modes still carry the heat, so more scattering can raise them.", "Branches are counted from the lowest at each wavevector.", "The phonons' mesh has 2,601 wavevectors, and a listed mode's share of the heat is that of all its equivalent wavevectors together. The modes nearest Γ also stand for the longer waves that the mesh misses, so their shares, and those of the lowest frequencies, depend on the mesh.", "Tunnelling between branches is in the conductivity, and is left out of the shares of the heat and of the medians.", "The grains' walls are taken to scatter every phonon. The values by axis within one grain have the bulk crystal's tunnelling.", "Wavevectors q are in the reciprocal axes of the conventional cell.", "The values leave out spin–orbit coupling.", "The remaining notes are on the crystal's structure and ground state.", "Without spin–orbit coupling, a narrow gap in r²SCAN+rVV10 of a compound of Sb, Te, Hg or Tl can be too wide as well as too narrow.", "With spin–orbit coupling a gap in r²SCAN+rVV10 is usually too narrow, so it needn't be nearer the real one than the gap without."], "values": {"conductivity_W_per_m_K": 5.8, "conductivity_by_axis_W_per_m_K": {"a": 6.0, "b": 6.0, "c": 5.5}, "isotopically_pure_conductivity_W_per_m_K": 5.9, "conductivity_in_100_nm_grains_W_per_m_K": 3.5, "conductivity_by_axis_within_one_100_nm_grain_W_per_m_K": {"a": 3.8, "b": 3.8, "c": 3.0}, "frequency_below_which_heat_is_carried_in_100_nm_grains_cm-1": {"50%": 64, "90%": 110}, "percent_of_heat_by_the_lowest_three_branches_in_100_nm_grains": 72, "lattice_thermal_diffusivity_mm2_per_s": 4.2, "isochoric_heat_capacity_MJ_per_m3_K": 1.39, "heat_carriers": {"median_free_path_nm": 49, "median_speed_km_per_s": 2.3, "median_lifetime_ps": 19, "percent_of_heat_capacity_that_carries_half_the_heat": 1.6}, "frequency_below_which_heat_is_carried_cm-1": {"50%": 49, "90%": 99}, "percent_of_heat_by_frequency_cm-1": {"0 to 20": 6, "20 to 40": 31, "40 to 60": 24, "60 to 80": 19, "80 to 100": 10, "100 to 120": 5, "over 120": 4}, "percent_of_heat_by_branch": {"1": 30, "2": 23, "3": 28, "4": 7, "5": 6, "6": 2, "7 to 15": 4}, "modes_that_carry_the_most_heat": [{"branch": 3, "at": "q = (1/17, 0, 0)", "equivalent_wavevectors": 6, "frequency_cm-1": 23, "speed_km_per_s": 4.6, "lifetime_ps": 110, "percent_of_heat": 5.1}, {"branch": 3, "at": "q = (0, 0, 1/9)", "equivalent_wavevectors": 2, "frequency_cm-1": 21, "speed_km_per_s": 4.2, "lifetime_ps": 280, "percent_of_heat": 4.0}, {"branch": 2, "at": "q = (1/17, 0, 1/9)", "equivalent_wavevectors": 6, "frequency_cm-1": 19, "speed_km_per_s": 2.6, "lifetime_ps": 150, "percent_of_heat": 2.0}, {"branch": 3, "at": "q = (0, 1/17, 1/9)", "equivalent_wavevectors": 6, "frequency_cm-1": 30, "speed_km_per_s": 4.3, "lifetime_ps": 53, "percent_of_heat": 1.8}, {"branch": 1, "at": "q = (1/17, 1/17, 0)", "equivalent_wavevectors": 6, "frequency_cm-1": 21, "speed_km_per_s": 2.5, "lifetime_ps": 180, "percent_of_heat": 1.7}, {"branch": 1, "at": "q = (1/17, 0, 1/9)", "equivalent_wavevectors": 6, "frequency_cm-1": 18, "speed_km_per_s": 2.5, "lifetime_ps": 150, "percent_of_heat": 1.7}, {"branch": 1, "at": "q = (1/17, 1/17, 1/9)", "equivalent_wavevectors": 12, "frequency_cm-1": 26, "speed_km_per_s": 2.5, "lifetime_ps": 74, "percent_of_heat": 1.4}, {"branch": 3, "at": "q = (1/17, 1/17, 0)", "equivalent_wavevectors": 6, "frequency_cm-1": 39, "speed_km_per_s": 4.3, "lifetime_ps": 42, "percent_of_heat": 1.3}], "heat_capacity_weighted_anharmonic_linewidth_percent_of_frequency": 1.3, "cubic_forces_at_classical_thermal_displacements_percent_of_harmonic": 20, "four_phonon_percent_of_heat_carrying_phonons_scattering": 7, "tunnelling_percent_of_conductivity": 1}, "measured": ["Measured: thermal conductivity 4.55 W/(m K) (polycrystal, 295 K, laser flash)."], "structure": {"cell": {"a": 4.647, "c": 7.523}, "sites": [["Ca", "1a", 0, 0, 0], ["Mg", "2d", "1/3", "2/3", 0.3687], ["Sb", "2d", "1/3", "2/3", 0.7548]], "relaxed_in": "r²SCAN+rVV10", "starting_structure": "a measured one from the Crystallography Open Database"}, "ground_state": {"method": "r²SCAN+rVV10", "program": "dft", "energy_above_hull_meV_per_atom": 0, "magnetic_order": "none"}, "notes_on_the_results": {"notes": ["The conductivity would be 8% higher without four-phonon scattering, and 1% lower in the relaxation-time approximation.", "Our own correction for the longest sound waves, which phono3py's mesh samples poorly, gives 9% of the conductivity.", "By the fitted force constants, the lowest optical mode at Γ is 81 cm⁻¹, moving the atoms mostly perpendicular to c, with 89% of its kinetic energy on Sb and 11% on Mg; and the lowest mode of the waves that double the cell, at A, is 56 cm⁻¹, moving the atoms mostly perpendicular to c, with 74% of its kinetic energy on Sb and 17% on Ca.", "A separate calculation of its harmonic spectrum, by frozen waves, found no imaginary mode at its own wavevectors."]}, "run_times": {"this_property": ["Drawing of randomly displaced supercells: 1 s on 4 vCPUs (Intel Xeon).", "r²SCAN+rVV10 single point, 58 runs: from 6 s (30 atoms, 2×2×2 k-mesh) to 26 s (30 atoms, 3×3×3 k-mesh) on 16 vCPUs (AMD EPYC), summing to 9.7 min.", "r²SCAN+rVV10 single point, 60 runs: from 12 s (20 atoms, 2×2×2 k-mesh) to 24 s (25 atoms, 2×2×2 k-mesh) on 4 vCPUs (AMD EPYC), summing to 17 min.", "r²SCAN DFPT permittivity and Born charges with their ground state (5 atoms, 144 k-points, further k-points of its own for the field's response): 58 s on 4 vCPUs (AMD EPYC).", "phono3py and FourPhonon, phonon Boltzmann transport with three-phonon scattering and randomly sampled four-phonon processes, after a fit of force constants to given forces (5 atoms, 2,601 three-phonon q-points): 2.8 min on 16 vCPUs (AMD EPYC).", "Together these used 4.6 vCPU-hours."]}}